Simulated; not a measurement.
{"formula": "Ti2FeIn", "space_group": "P4/mmm", "property": "altermagnetism and spin splitting", "method": {"name": "r²SCAN", "program": "dft", "known_error": "Its classing of a given order agreed with a second analysis for all 137 antiferromagnets in our tests, so it is as sure as the calculated order and structure."}, "notes": ["The remaining notes are on the crystal's structure and ground state.", "r²SCAN puts the magnetic metals Cr, Fe and Co too low in energy beside many of their compounds, so one that has been made can seem unstable, most of all where that element is among its competing phases.", "r²SCAN can give a metal moments that are too large, or that the real one lacks, and can choose the wrong order."], "caution": "The crystal's structure or ground state is in some doubt; see the notes after the results.", "values": {"is_altermagnet": false, "largest_spin_moment_within_a_sphere_μB": 2.15}, "structure": {"cell": {"a": 3.151, "c": 6.631}, "sites": [["Ti", "2g", 0, 0, 0.2074], ["Fe", "1c", 0.5, 0.5, 0], ["In", "1d", 0.5, 0.5, 0.5]], "relaxed_in": "r²SCAN", "starting_structure": "a calculated one from the Alexandria database"}, "ground_state": {"method": "r²SCAN", "program": "dft", "energy_above_hull_meV_per_atom": 20, "magnetic_order": "antiferromagnetic"}, "notes_on_the_results": {"notes": ["In the calculated order, spins are parallel out to 6.30 Å, and opposed in all of the Fe–Fe pairs at 6.63 Å and in none at 7.05 Å. The real crystal's pattern can be another.", "It isn't an altermagnet, since a translation takes one spin's atoms to the other's, which makes the two spins' bands the same at every k-point. None of the orders that were searched is one.", "The remaining notes are on the crystal's structure and ground state.", "The crystal's relaxation moved far from the starting structure."]}}